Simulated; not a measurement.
{"formula": "TlCr2PaO8", "space_group": "C2/m", "property": "orbital make-up of the electronic states", "method": {"name": "r²SCAN, with Löwdin's projections of the states", "program": "our DFT code", "known_error": "In our tests on 61 crystals, our DFT code and VASP agreed within 0.05 eV on a centre and 1 point on a share nine times in ten, but another choice of orbitals often changes a share by 10 to 60% of itself, and typically moves a centre by 0.1 eV, or by 0.3 for an early metal's d and 0.7 for a metal's p."}, "notes": ["Our DFT code projects the states on free atoms' orbitals, made orthogonal by Löwdin's method, and our own script averages over energy, so counts and shares are approximate.", "A shell's centre is the mean energy of the middle 80% of its filled states, over all its element's atoms, and its marks are the means around their 10% and 90% points. Its count includes its share of the bonds, so a formally empty shell has one too.", "What a shell has below the lowest energy that is counted, as in the 2s bands of N, O and F, is left out, so its count can be short.", "Energies are from the valence-band top, and states are counted down to −12 eV, or −17 for Tl 6s. A shell may have gaps between its marks, so its centre is a mean and needn't be a level. Weight in a distant band can pull a mark far out, and the centre too.", "In reality the 5f states of Pa are much changed by spin–orbit coupling and by correlation, which are left out, so their figures are only a rough guide.", "The shares of the highest filled and the lowest empty state are means over any states that are degenerate with them. Those within 0.3 eV can differ, since a flatter band nearby can outweigh that state.", "The rest of the states lies in shells that aren't named, such as most elements' outer s, or in no orbital, as between the atoms. Most metals' empty p shells aren't projected on, so their neighbours' counts and shares take in part of that weight.", "The d shell of Pa is wide enough to take in part of the neighbours' states, so its weight in the filled states can be too high.", "These states are calculated without spin–orbit coupling, which would split Tl 6p.", "The remaining notes are on the crystal's structure and ground state.", "Few compounds of Pa have been made, so a missing competing phase is likelier than usual.", "r²SCAN can choose the wrong magnetic order, or give one to a crystal that really has none."], "caution": "The crystal's structure or ground state is in some doubt; see the notes after the results.", "structure": {"cell": {"a": 10.07, "b": 5.703, "c": 7.647, "beta": 91.32}, "sites": [["Tl", "2a", 0, 0, 0], ["Cr", "4i", 0.3329, 0, 0.2459], ["Pa", "2c", 0, 0, 0.5], ["O", "4i", 0.1831, 0, 0.3428], ["O", "4i", 0.3328, 0, 0.0377], ["O", "8j", 0.0755, 0.2585, 0.6776]], "relaxed_in": "r²SCAN", "starting_structure": "a calculated one from the Alexandria database"}, "values": {"filled_shells": {"Tl 6s": {"electrons_per_atom": 1.9, "centre_eV": -4.27, "lower_mark_eV": -6.5, "upper_mark_eV": -2.8}, "Tl 6p": {"electrons_per_atom": 0.4, "centre_eV": -4.7, "lower_mark_eV": -5.8, "upper_mark_eV": -2.6}, "Cr 3d": {"electrons_per_atom": 3.9, "centre_eV": -5.02, "lower_mark_eV": -6.4, "upper_mark_eV": -1.2}, "Pa 6d": {"electrons_per_atom": 1.6, "centre_eV": -5.26, "lower_mark_eV": -6.6, "upper_mark_eV": -3.0}, "Pa 5f": {"electrons_per_atom": 1.5, "centre_eV": -4.08, "lower_mark_eV": -5.4, "upper_mark_eV": -1.8}, "O 2p": {"electrons_per_atom": 4.6, "centre_eV": -4.25, "lower_mark_eV": -6.1, "upper_mark_eV": -2.7}}, "shares_within_0.3_eV_of_the_valence_band_top_percent": {"Cr 3d": 50, "O 2p": 37, "Pa 5f": 6, "Pa 6d": 2, "Tl 6p": 1, "the rest": 4}, "shares_within_0.3_eV_of_the_conduction_band_bottom_percent": {"Cr 3d": 53, "O 2p": 30, "Pa 5f": 10, "Pa 6d": 3, "Tl 6p": 2, "the rest": 3}, "shares_of_the_highest_filled_state_percent": {"Cr 3d": 49, "O 2p": 43, "Pa 6d": 2, "Tl 6p": 1, "Pa 5f": 1, "the rest": 3}, "shares_of_the_lowest_empty_state_percent": {"Cr 3d": 59, "O 2p": 27, "Pa 6d": 10, "the rest": 3}, "other_spins_edge_below_the_valence_band_top_eV": 2.3, "other_spins_edge_above_the_conduction_band_bottom_eV": 0.6, "top_and_bottom_have_opposite_spins": false}, "ground_state": {"method": "r²SCAN", "program": "our DFT code", "energy_above_hull_meV_per_atom": 122, "magnetic_order": "ferromagnetic", "kind_of_order_is_decided_in_this_method": false}, "notes_on_the_results": {"notes": ["The remaining notes are on the crystal's structure and ground state.", "The crystal's relaxation began in space group P-3m1 with 12 atoms in the primitive cell, and didn't keep that symmetry.", "The magnetic order is undecided, since the lowest states are too close to rank with confidence.", "The gap depends on the order: in r²SCAN and on the same k-points, another state, with opposed spins and no net moment, has a gap that is 0.27 eV wider.", "Without a U, the gap in r²SCAN of a compound with moments on an open d shell can be several times too narrow."]}, "run_times": {"this_property": ["Our DFT code, r²SCAN single point with density of states (24 atoms, 60 k-points, 480-point k-mesh for the density of states, spin-polarised): 2.8 min on 16 vCPUs (Intel Xeon)."]}}